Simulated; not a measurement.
{"formula": "Hf3O3N2", "space_group": "Cm", "property": "point defect", "of": {"defect": "interstitial N"}, "method": {"name": "HSE06 supercell at one k-point, with the atoms held where r²SCAN left them after a search in PBEsol, and corrected for its size", "program": "VASP 6.6.1, with our DFT code for the band gap and the permittivities, and pydefect 0.10.1 for the correction", "known_error": "This sort of defect wasn't checked systematically, but donors' levels deeper than 0.1 eV were 0.3 eV from measured ones on average, and anion vacancies' 0.5 eV."}, "notes": ["Charges from +3 to −3 were calculated, in a supercell of 80 atoms whose images lie 10.5 Å apart. There, at one mean-value k-point, away from Γ, VASP relaxed 33 defect structures with PBEsol, and then, with r²SCAN, the best at each charge that the defect held. A relaxation stops, often at its first step in the second functional, once it is predicted to gain under 4 meV more in the first or 8 meV in the second, and that gain is counted. One that runs out of steps may have up to 50 meV left. The size correction (after Kumagai and Oba) uses a static permittivity of 12 to 22 by axis.", "The search stops at a charge of +3, though the defect has more electrons to lose. So a level may be missing where the Fermi level is low.", "Each charge's spin was chosen in PBEsol, at a k-point that splits degenerate levels, so a higher one may be the true one. Only its likeliest places were calculated, so a lower one may have been missed. Only the nearest neighbours are listed, so longer bonds may be left out.", "The remaining notes are on the crystal's structure and ground state.", "The gap in r²SCAN is typically 20 to 30% too narrow, by our tests."], "caution": "Some of these results are doubtful; see the notes after them.", "values": {"host_band_gap_eV": 4.43, "stable_charges": null, "transition_levels": [{"charges": "+3/0", "above_valence_band_eV": null, "below_conduction_band_eV": null}, {"charges": "0/-1", "above_valence_band_eV": 1.86, "below_conduction_band_eV": 2.56}, {"charges": "-1/-3", "above_valence_band_eV": 2.62, "below_conduction_band_eV": 1.81}]}, "structure": {"cell": {"a": 10.465, "b": 4.037, "c": 10.541, "beta": 90.37}, "sites": [["Hf", "2a", 0, 0, 0], ["Hf", "2a", 0.0023, 0, 0.378], ["Hf", "2a", 0.0527, 0, 0.6809], ["Hf", "2a", 0.6686, 0, 0.1891], ["Hf", "2a", 0.7135, 0, 0.5004], ["Hf", "2a", 0.7164, 0, 0.8716], ["O", "2a", 0.1076, 0, 0.1846], ["O", "2a", 0.1689, 0, 0.866], ["O", "2a", 0.8147, 0, 0.3211], ["O", "2a", 0.8191, 0, 0.0563], ["O", "2a", 0.9043, 0, 0.5531], ["O", "2a", 0.9083, 0, 0.8248], ["N", "2a", 0.1591, 0, 0.5114], ["N", "2a", 0.5565, 0, 0.3553], ["N", "2a", 0.5621, 0, 0.0102], ["N", "2a", 0.6225, 0, 0.6931]], "relaxed_in": "r²SCAN", "starting_structure": "a calculated one from the Alexandria database"}, "ground_state": {"method": "r²SCAN", "program": "our DFT code", "energy_above_hull_meV_per_atom": 20, "magnetic_order": "none"}, "notes_on_the_results": {"notes": ["VASP then ran HSE06 on eight of the defect's structures and on the perfect cell, with the atoms held. Those are the states that were stable in r²SCAN or might become so, and the hybrid hasn't tested any other charge. The valence-band top is the perfect cell's highest level, moved by r²SCAN's step from its k-point to the true top, and the gap of 4.4 eV is HSE06's by our DFT code. These values leave out spin–orbit coupling, which narrows the ground state's gap by 0.03 eV.", "The study in r²SCAN has these doubts. The closed shell at a charge of +1 came out unstable beside a stable open one, from whose structure it wasn't started. So a lower form or spin of it may have been missed, and its energy and levels aren't settled. The hybrid ran only on its structures, so a level beside a charge of +1 isn't settled here either.", "As the Fermi level rises through the gap, the defect's charge seems to go from +3 to 0, then −1, then −3. (+3/0) isn't settled, and came out 1.25 eV above the valence-band top and 3.18 eV below the conduction-band bottom. It takes more than one electron at once (negative U), and there the charge +2 lies 0.26 eV higher and +1 lies 0.27 eV higher. (0/−1) lies 1.86 eV above the valence-band top and 2.56 eV below the conduction-band bottom. (−1/−3) lies 2.62 eV above the valence-band top and 1.81 eV below the conduction-band bottom. It takes more than one electron at once (negative U), and there the charge −2 lies 0.91 eV higher.", "Counting from the valence-band top, the study from r²SCAN's energies, in the same gap, has (+3/0) at 1.21 eV; (0/−1) at 1.82 eV; (−1/−3) at 2.46 eV. Not all of that study's levels are settled.", "At a charge of −3, it has 4 Hf at 2.02 to 2.13 Å, and one O atom has moved 1.9 Å away from it. At a charge of −1, it has 1 N at 1.45 Å. At a charge of 0, with one unpaired electron and 77% of the atoms' spin on two N, it has 1 N at 1.36 Å. At a charge of +3, it has 1 N at 1.14 Å, and one N atom has moved 1.1 Å towards it.", "At a charge of +3, HSE06 leaves a force of 2.8 eV/Å, net of any in the perfect cell, on an atom, so that state might gain up to some tenths of an eV by relaxing.", "HSE06 often makes so wide a gap too narrow, by a few tenths of an eV or, in the widest, by over 2 eV, so levels may lie further from one edge or both than is given, and one just inside the true gap may be missed.", "The remaining notes are on the crystal's structure and ground state.", "The crystal lies 20 meV per atom above another structure of this formula, one from our own calculations in space group Cmc2_1."]}, "run_times": {"this_property": ["Our DFT code, r²SCAN single point (16 atoms, 48 k-points): 20 s on 4 vCPUs (AMD EPYC).", "Our DFT code, HSE06 single point with band energies (16 atoms, 24 k-points, bands at 3 k-points): 87 s on 16 vCPUs (AMD EPYC).", "Our DFT code, r²SCAN single point with band energies (16 atoms, 98 k-points, bands at 4 k-points): 25 s on 4 vCPUs (AMD EPYC).", "Our DFT code, r²SCAN DFPT Γ-point phonons, permittivity and Born charges with their ground state (16 atoms, 48 k-points, further k-points of its own for the field's response): 89 s on 16 vCPUs (AMD EPYC).", "pydefect, finite-size charge corrections, 51 runs: 1 to 6 s each on 4 vCPUs, summing to 2.0 min.", "Its runs, timed or not, include those on the perfect crystal, and the semilocal search for the defect's structures."]}}